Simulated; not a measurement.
{"material": "Sr(111) on ReB₂(11−20) (rhenium diboride structure)", "family": "metal films on borides", "design": {"metal": "Sr(111)", "substrate": "ReB2(11-20)"}, "interface": "Sr(111) on ReB₂(11−20) (rhenium diboride structure)", "metal_structure": "fcc", "model": "A clean film on a clean face, at 0 K. It is strained to a common cell with at least six of its atoms to a layer, and never to a smaller one or a multiple of that, even where the two lattices match, so it usually meets the face at many different sites. The work of adhesion is the work to part them, or twice the metal's surface energy if that is less. The contact angle follows from it by the Young–Dupré equation.", "method": "r²SCAN+rVV10 with PAW at 450 eV, in the DFT code. The learned potential PET-MAD searched for the face's reconstruction and the film's placing, and DFT relaxed the lowest that it found, with the ceramic's lower half held and the film's outer layers rigid. There is no dipole correction. Each material's crystal and surface energy, and an insulator's band edges, were calculated once beforehand, and aren't among this design's timed runs.", "check_against_measurements": {"summary": "The work of adhesion was compared with published wetting, mostly read at second hand (Samsonov 1973, Passerone 2006 and 2007, and others). Nearly all is of liquid drops, whose works were divided by 0.78, the median ratio of the liquids' measured tensions to the calculated surface energies. On 18 pairs, changes were 1.21 J/m² off, against 1.36 for predicting none. All 18 were calculated to wet fully, though 13 were measured at over 90°, perhaps on oxidised faces. Each value is then twice the metal's surface energy, whatever the substrate. With one disputed pair, Cu on TiB₂, the method is no better than predicting no change. The height is unchecked. Those pairs are all on TiB₂, ZrB₂ and HfB₂, so the other borides are unchecked, as are films of Sb, Bi and compounds.", "properties": {"work of adhesion": {"bar": "missed, with an error in a change of 1.21 J/m² where at most 0.45 was allowed, and 55% of signs right where 80% were needed", "least_change_taken_as_resolved": "1.3 J/m²"}}}, "known_limit": "The work to part is the strained film's, while the metal's surface energy is the unstrained one. The contact angle, the cap on the work of adhesion and any interface energy therefore mix the two, and may be biased where the strain changes the film's area by over 5%, as it does in this cell. The size of that bias wasn't calculated.", "caution": "Some of these results are doubtful; see the notes after them.", "work_of_adhesion_J_per_m2": 0.86, "work_to_part_J_per_m2": 2.67, "work_to_part_before_sides_relax_J_per_m2": 2.96, "work_to_part_by_PET_MAD_J_per_m2": 2.11, "given_back_as_sides_relax_J_per_m2": {"film": 0.17, "ceramic": 0.12}, "contact_angle_degrees": 0, "metal_surface_energy_J_per_m2": 0.43, "ceramic_surface_energy_mean_of_both_faces_J_per_m2": 4.25, "first_layer_above_highest_ceramic_atom_angstrom": 2.24, "first_layer_to_nearest_ceramic_atom": {"Sr–Re": {"least_angstrom": 3.31, "mean_angstrom": 3.33, "film_atoms": 10, "film_atoms_near_the_least": 10, "near_means_within_angstrom": 0.35}, "Sr–B": {"least_angstrom": 2.62, "mean_angstrom": 2.68, "film_atoms": 10, "film_atoms_near_the_least": 10, "near_means_within_angstrom": 0.35}}, "in_the_top_angstrom_of_a_cell_of_the_bare_face": "4 B and 2 Re", "area_angstrom2": 149.7, "film_principal_strains": [0.0038, -0.064], "angle_as_laid_between_film_shortest_in_plane_bond_and_face_shortest_repeat_degrees": 0.0, "k_mesh": [4, 2, 1], "crystals": ["ReB₂ is indexed in P63/mmc, with a = 2.897 Å, c = 7.457 Å, as DFT relaxed it. It started from the Crystallography Open Database's entry 2310090, which PET-MAD relaxed first."], "structure_relaxed_by_PET_MAD": {"cell_angstrom": [[0.0, 7.457, 0.0], [-20.073, 0.0, 0.0], [0.0, 0.0, 31.254]], "elements": ["Re", "Re", "Re", "Re", "B", "B", "B", "B", "B", "B", "B", "B", "Re", "Re", "Re", "Re", "B", "B", "B", "B", "B", "B", "B", "B", "Re", "Re", "Re", "Re", "B", "B", "B", "B", "B", "B", "B", "B", "Re", "Re", "Re", "Re", "B", "B", "B", "B", "B", "B", "B", "B", "Re", "Re", "Re", "Re", "Re", "Re", "Re", "Re", "B", "B", "B", "B", "B", "B", "B", "B", "B", "B", "B", "B", "B", "B", "B", "B", "Re", "Re", "Re", "Re", "Re", "Re", "Re", "Re", "B", "B", "B", "B", "B", "B", "B", "B", "B", "B", "B", "B", "B", "B", "B", "B", "Re", "Re", "Re", "Re", "Re", "Re", "Re", "Re", "B", "B", "B", "B", "B", "B", "B", "B", "B", "B", "B", "B", "B", "B", "B", "B", "Re", "Re", "Re", "Re", "B", "B", "B", "B", "B", "B", "B", "B", "Re", "Re", "Re", "Re", "B", "B", "B", "B", "B", "B", "B", "B", "Sr", "Sr", "Sr", "Sr", "Sr", "Sr", "Sr", "Sr", "Sr", "Sr", "Sr", "Sr", "Sr", "Sr", "Sr", "Sr", "Sr", "Sr", "Sr", "Sr", "Sr", "Sr", "Sr", "Sr", "Sr", "Sr", "Sr", "Sr", "Sr", "Sr", "Sr", "Sr", "Sr", "Sr", "Sr", "Sr", "Sr", "Sr", "Sr", "Sr"], "positions_angstrom": [[-14.331, 1.864, 5.593], [-9.313, 1.864, 5.593], [-4.295, 1.864, 5.593], [-19.35, 1.864, 5.593], [-14.27, 4.031, 5.5], [-9.252, 4.031, 5.5], [-4.233, 4.031, 5.5], [-19.288, 4.031, 5.5], [-14.271, 7.153, 5.502], [-9.252, 7.153, 5.502], [-4.234, 7.153, 5.502], [-19.289, 7.153, 5.502], [-10.761, 5.593, 5.593], [-5.743, 5.593, 5.593], [-0.725, 5.593, 5.593], [-15.779, 5.593, 5.593], [-10.821, 3.425, 5.503], [-5.803, 3.425, 5.503], [-0.785, 3.425, 5.503], [-15.84, 3.425, 5.503], [-10.822, 0.302, 5.501], [-5.804, 0.302, 5.501], [-0.786, 0.302, 5.501], [-15.84, 0.302, 5.501], [-11.714, 1.864, 6.836], [-6.696, 1.864, 6.836], [-1.678, 1.864, 6.836], [-16.732, 1.864, 6.836], [-11.733, 4.088, 6.856], [-6.715, 4.088, 6.856], [-1.697, 4.088, 6.856], [-16.752, 4.088, 6.856], [-11.733, 7.097, 6.856], [-6.715, 7.097, 6.856], [-1.697, 7.097, 6.856], [-16.752, 7.097, 6.856], [-13.378, 5.592, 6.836], [-8.36, 5.592, 6.836], [-3.342, 5.592, 6.836], [-18.396, 5.592, 6.836], [-13.359, 3.369, 6.855], [-8.341, 3.369, 6.855], [-3.322, 3.369, 6.855], [-18.377, 3.369, 6.855], [-13.359, 0.36, 6.855], [-8.341, 0.36, 6.855], [-3.322, 0.36, 6.855], [-18.377, 0.36, 6.855], [-10.873, 5.593, 8.323], [-5.854, 5.593, 8.323], [-0.836, 5.593, 8.323], [-15.891, 5.593, 8.323], [-14.218, 1.864, 8.323], [-9.2, 1.864, 8.323], [-4.182, 1.864, 8.323], [-19.236, 1.864, 8.323], [-10.873, 3.37, 8.323], [-5.854, 3.37, 8.323], [-0.836, 3.37, 8.323], [-15.891, 3.37, 8.323], [-14.218, 4.087, 8.323], [-9.2, 4.087, 8.323], [-4.182, 4.087, 8.323], [-19.236, 4.087, 8.323], [-14.218, 7.098, 8.323], [-9.2, 7.098, 8.323], [-4.182, 7.098, 8.323], [-19.236, 7.098, 8.323], [-10.873, 0.358, 8.323], [-5.854, 0.358, 8.323], [-0.836, 0.358, 8.323], [-15.891, 0.358, 8.323], [-13.376, 5.59, 9.755], [-8.359, 5.596, 9.738], [-3.339, 5.593, 9.754], [-18.395, 5.587, 9.742], [-11.714, 1.865, 9.754], [-6.694, 1.87, 9.74], [-1.677, 1.861, 9.756], [-16.73, 1.859, 9.742], [-13.382, 3.374, 9.776], [-8.363, 3.379, 9.748], [-3.341, 3.376, 9.763], [-18.4, 3.372, 9.775], [-11.712, 4.083, 9.774], [-6.692, 4.086, 9.773], [-1.676, 4.081, 9.764], [-16.728, 4.08, 9.756], [-11.714, 7.104, 9.763], [-6.693, 7.106, 9.752], [-1.674, 7.102, 9.775], [-16.728, 7.1, 9.774], [-13.38, 0.352, 9.763], [-8.363, 0.356, 9.769], [-3.344, 0.354, 9.772], [-18.4, 0.351, 9.755], [-10.862, 5.596, 11.235], [-5.832, 5.594, 11.233], [-0.825, 5.587, 11.237], [-15.869, 5.588, 11.237], [-14.225, 1.858, 11.235], [-9.217, 1.864, 11.227], [-4.188, 1.866, 11.232], [-19.254, 1.857, 11.236], [-10.886, 3.367, 11.25], [-5.846, 3.375, 11.225], [-0.832, 3.36, 11.22], [-15.876, 3.355, 11.2], [-14.204, 4.087, 11.255], [-9.223, 4.103, 11.194], [-4.185, 4.094, 11.217], [-19.24, 4.081, 11.232], [-14.222, 7.087, 11.218], [-9.203, 7.102, 11.222], [-4.168, 7.094, 11.248], [-19.251, 7.083, 11.2], [-10.869, 0.365, 11.216], [-5.837, 0.371, 11.191], [-0.85, 0.359, 11.253], [-15.886, 0.354, 11.23], [-11.768, 1.862, 12.632], [-6.755, 1.847, 12.577], [-1.734, 1.859, 12.637], [-16.799, 1.872, 12.586], [-11.733, 4.056, 12.656], [-6.702, 4.05, 12.69], [-1.751, 4.049, 12.517], [-16.83, 4.039, 12.44], [-11.782, 7.131, 12.518], [-6.792, 7.144, 12.429], [-1.693, 7.124, 12.664], [-16.741, 7.131, 12.679], [-13.314, 5.59, 12.639], [-8.281, 5.588, 12.575], [-3.282, 5.59, 12.634], [-18.324, 5.602, 12.588], [-13.357, 3.396, 12.666], [-8.214, 3.418, 12.359], [-3.269, 3.4, 12.516], [-18.38, 3.402, 12.681], [-13.302, 0.32, 12.513], [-8.344, 0.331, 12.672], [-3.318, 0.326, 12.654], [-18.293, 0.309, 12.439], [-12.492, 11.171, 15.362], [-10.456, 6.868, 14.793], [-16.209, 11.931, 14.93], [-14.617, 8.046, 14.8], [-20.5, 11.775, 14.8], [-18.91, 8.206, 14.93], [-24.648, 10.59, 14.804], [-22.621, 7.434, 15.361], [-28.909, 10.416, 14.848], [-26.272, 6.665, 14.9], [-12.626, 6.11, 18.682], [-10.532, 9.659, 18.758], [-16.582, 6.253, 18.716], [-14.579, 9.895, 18.819], [-20.527, 6.172, 18.819], [-18.523, 9.983, 18.713], [-24.576, 5.936, 18.768], [-22.483, 9.843, 18.682], [-28.651, 5.849, 18.62], [-26.536, 9.583, 18.624], [-12.542, 8.36, 22.252], [-10.534, 4.631, 22.252], [-16.556, 8.36, 22.252], [-14.549, 4.631, 22.252], [-20.571, 8.36, 22.252], [-18.564, 4.631, 22.252], [-24.585, 8.36, 22.252], [-22.578, 4.631, 22.252], [-28.6, 8.36, 22.252], [-26.593, 4.631, 22.252], [-12.542, 10.845, 25.754], [-10.534, 7.117, 25.754], [-16.556, 10.845, 25.754], [-14.549, 7.117, 25.754], [-20.571, 10.845, 25.754], [-18.564, 7.117, 25.754], [-24.585, 10.845, 25.754], [-22.578, 7.117, 25.754], [-28.6, 10.845, 25.754], [-26.593, 7.117, 25.754]]}, "structure_relaxed_by_DFT": {"cell_angstrom": [[0.0, 7.457, 0.0], [-20.073, 0.0, 0.0], [0.0, 0.0, 31.254]], "elements": ["Re", "Re", "Re", "Re", "B", "B", "B", "B", "B", "B", "B", "B", "Re", "Re", "Re", "Re", "B", "B", "B", "B", "B", "B", "B", "B", "Re", "Re", "Re", "Re", "B", "B", "B", "B", "B", "B", "B", "B", "Re", "Re", "Re", "Re", "B", "B", "B", "B", "B", "B", "B", "B", "Re", "Re", "Re", "Re", "Re", "Re", "Re", "Re", "B", "B", "B", "B", "B", "B", "B", "B", "B", "B", "B", "B", "B", "B", "B", "B", "Re", "Re", "Re", "Re", "Re", "Re", "Re", "Re", "B", "B", "B", "B", "B", "B", "B", "B", "B", "B", "B", "B", "B", "B", "B", "B", "Re", "Re", "Re", "Re", "Re", "Re", "Re", "Re", "B", "B", "B", "B", "B", "B", "B", "B", "B", "B", "B", "B", "B", "B", "B", "B", "Re", "Re", "Re", "Re", "B", "B", "B", "B", "B", "B", "B", "B", "Re", "Re", "Re", "Re", "B", "B", "B", "B", "B", "B", "B", "B", "Sr", "Sr", "Sr", "Sr", "Sr", "Sr", "Sr", "Sr", "Sr", "Sr", "Sr", "Sr", "Sr", "Sr", "Sr", "Sr", "Sr", "Sr", "Sr", "Sr", "Sr", "Sr", "Sr", "Sr", "Sr", "Sr", "Sr", "Sr", "Sr", "Sr", "Sr", "Sr", "Sr", "Sr", "Sr", "Sr", "Sr", "Sr", "Sr", "Sr"], "positions_angstrom": [[-14.331, 1.864, 5.593], [-9.313, 1.864, 5.593], [-4.295, 1.864, 5.593], [-19.35, 1.864, 5.593], [-14.27, 4.031, 5.5], [-9.252, 4.031, 5.5], [-4.233, 4.031, 5.5], [-19.288, 4.031, 5.5], [-14.271, 7.153, 5.502], [-9.252, 7.153, 5.502], [-4.234, 7.153, 5.502], [-19.289, 7.153, 5.502], [-10.761, 5.593, 5.593], [-5.743, 5.593, 5.593], [-0.725, 5.593, 5.593], [-15.779, 5.593, 5.593], [-10.821, 3.425, 5.503], [-5.803, 3.425, 5.503], [-0.785, 3.425, 5.503], [-15.84, 3.425, 5.503], [-10.822, 0.302, 5.501], [-5.804, 0.302, 5.501], [-0.786, 0.302, 5.501], [-15.84, 0.302, 5.501], [-11.714, 1.864, 6.836], [-6.696, 1.864, 6.836], [-1.678, 1.864, 6.836], [-16.732, 1.864, 6.836], [-11.733, 4.088, 6.856], [-6.715, 4.088, 6.856], [-1.697, 4.088, 6.856], [-16.752, 4.088, 6.856], [-11.733, 7.097, 6.856], [-6.715, 7.097, 6.856], [-1.697, 7.097, 6.856], [-16.752, 7.097, 6.856], [-13.378, 5.592, 6.836], [-8.36, 5.592, 6.836], [-3.342, 5.592, 6.836], [-18.396, 5.592, 6.836], [-13.359, 3.369, 6.855], [-8.341, 3.369, 6.855], [-3.322, 3.369, 6.855], [-18.377, 3.369, 6.855], [-13.359, 0.36, 6.855], [-8.341, 0.36, 6.855], [-3.322, 0.36, 6.855], [-18.377, 0.36, 6.855], [-10.873, 5.593, 8.323], [-5.854, 5.593, 8.323], [-0.836, 5.593, 8.323], [-15.891, 5.593, 8.323], [-14.218, 1.864, 8.323], [-9.2, 1.864, 8.323], [-4.182, 1.864, 8.323], [-19.236, 1.864, 8.323], [-10.873, 3.37, 8.323], [-5.854, 3.37, 8.323], [-0.836, 3.37, 8.323], [-15.891, 3.37, 8.323], [-14.218, 4.087, 8.323], [-9.2, 4.087, 8.323], [-4.182, 4.087, 8.323], [-19.236, 4.087, 8.323], [-14.218, 7.098, 8.323], [-9.2, 7.098, 8.323], [-4.182, 7.098, 8.323], [-19.236, 7.098, 8.323], [-10.873, 0.358, 8.323], [-5.854, 0.358, 8.323], [-0.836, 0.358, 8.323], [-15.891, 0.358, 8.323], [-13.382, 5.59, 9.747], [-8.366, 5.596, 9.733], [-3.344, 5.594, 9.746], [-18.402, 5.588, 9.736], [-11.71, 1.866, 9.746], [-6.689, 1.868, 9.733], [-1.673, 1.862, 9.748], [-16.725, 1.86, 9.737], [-13.384, 3.373, 9.77], [-8.364, 3.372, 9.753], [-3.345, 3.373, 9.761], [-18.403, 3.371, 9.768], [-11.708, 4.083, 9.769], [-6.688, 4.085, 9.766], [-1.672, 4.084, 9.763], [-16.727, 4.084, 9.755], [-11.71, 7.101, 9.761], [-6.691, 7.101, 9.753], [-1.671, 7.101, 9.77], [-16.724, 7.1, 9.768], [-13.382, 0.355, 9.763], [-8.367, 0.356, 9.766], [-3.346, 0.355, 9.769], [-18.4, 0.355, 9.755], [-10.861, 5.594, 11.23], [-5.839, 5.594, 11.232], [-0.824, 5.59, 11.234], [-15.874, 5.591, 11.234], [-14.23, 1.862, 11.235], [-9.216, 1.865, 11.233], [-4.193, 1.865, 11.229], [-19.253, 1.863, 11.235], [-10.872, 3.354, 11.242], [-5.844, 3.366, 11.24], [-0.814, 3.353, 11.213], [-15.856, 3.344, 11.188], [-14.218, 4.101, 11.244], [-9.234, 4.11, 11.184], [-4.206, 4.103, 11.208], [-19.247, 4.09, 11.243], [-14.24, 7.081, 11.213], [-9.211, 7.094, 11.239], [-4.182, 7.083, 11.241], [-19.27, 7.073, 11.188], [-10.849, 0.374, 11.208], [-5.82, 0.382, 11.184], [-0.836, 0.373, 11.245], [-15.88, 0.362, 11.243], [-11.804, 1.862, 12.58], [-6.794, 1.845, 12.537], [-1.771, 1.863, 12.584], [-16.829, 1.882, 12.544], [-11.717, 4.04, 12.649], [-6.699, 4.034, 12.702], [-1.737, 4.03, 12.527], [-16.835, 4.018, 12.414], [-11.776, 7.154, 12.514], [-6.794, 7.168, 12.419], [-1.683, 7.144, 12.653], [-16.737, 7.147, 12.706], [-13.284, 5.592, 12.584], [-8.262, 5.575, 12.537], [-3.251, 5.59, 12.58], [-18.297, 5.611, 12.544], [-13.372, 3.416, 12.652], [-8.26, 3.439, 12.418], [-3.278, 3.426, 12.512], [-18.39, 3.419, 12.706], [-13.318, 0.302, 12.526], [-8.355, 0.305, 12.7], [-3.337, 0.312, 12.65], [-18.291, 0.29, 12.415], [-12.526, 11.149, 15.329], [-10.382, 6.817, 14.765], [-16.214, 11.953, 14.913], [-14.733, 8.062, 14.784], [-20.392, 11.791, 14.783], [-18.916, 8.226, 14.913], [-24.739, 10.532, 14.763], [-22.603, 7.412, 15.33], [-28.91, 10.357, 14.918], [-26.291, 6.616, 14.919], [-12.592, 6.154, 18.656], [-10.546, 9.736, 18.79], [-16.574, 6.216, 18.711], [-14.597, 9.901, 18.799], [-20.523, 6.173, 18.799], [-18.546, 9.944, 18.71], [-24.575, 6.007, 18.792], [-22.527, 9.882, 18.652], [-28.634, 5.927, 18.585], [-26.56, 9.656, 18.58], [-12.541, 8.398, 22.262], [-10.534, 4.67, 22.262], [-16.556, 8.398, 22.262], [-14.548, 4.67, 22.262], [-20.57, 8.398, 22.262], [-18.563, 4.67, 22.262], [-24.585, 8.398, 22.262], [-22.577, 4.67, 22.262], [-28.599, 8.398, 22.262], [-26.592, 4.67, 22.262], [-12.541, 10.884, 25.764], [-10.534, 7.156, 25.764], [-16.556, 10.884, 25.764], [-14.548, 7.156, 25.764], [-20.57, 10.884, 25.764], [-18.563, 7.156, 25.764], [-24.585, 10.884, 25.764], [-22.577, 7.156, 25.764], [-28.599, 10.884, 25.764], [-26.592, 7.156, 25.764]]}, "work_of_adhesion_is_capped": "The calculated work to part is larger than the metal's own work of cohesion, so the work of adhesion is the latter. The work to part is the interface's, and a margin of under about 0.1 J/m² doesn't settle which would break first.", "notes_on_the_results": {"warnings": ["The first layer's atoms have moved sideways against one another by 0.7 Å in rms, so that layer has turned or rearranged under the rest of the film, and the results are for that structure. In PET-MAD this placing takes 2.11 J/m² to part, against a median of 2.10 for all 16."]}, "run_times": ["search of a film's placings with PET-MAD (184 atoms): 236 s on 16 vCPUs (Intel Xeon).", "r²SCAN+rVV10 relaxation of a slab, 5 runs (40 to 184 atoms): 56 to 751 s each on 16 vCPUs (AMD EPYC, Intel Xeon)."]}